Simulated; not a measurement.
{"fragment": "Ti(cyclo[CCHCHCHCH])Cp", "formula": "TiC10H9", "abbreviations": {"Cp": "cyclopentadienyl, C5H5"}, "face": "C49-TiSi₂(021)", "about": "Part of a network of reactions for the thermal atomic layer deposition of TiSi2 on itself. The slab was cut from the crystal at rev-vdW-DF2's lattice (a = 3.537, b = 13.585, c = 3.572 Å), and is 8.6 Å thick, with its lowest 56% of atoms held and Si outermost. In rev-vdW-DF2 it had the lowest surface energy, by only 0.1%, of 34 endings of 9 low-index faces that aren't polar, each in its smallest cell, at chemical potentials midway between those of the film's equilibria with its two neighbouring solids. In rev-vdW-DF2's tests of this slab with Cl, CO and an adatom, a finer k-mesh than the energies' moved an energy of adsorption by up to 0.010 eV (0.7%), a wider cell (where the site was the same) by 0.01 eV (0.8%), and more held layers by 0.04 eV (3.3%), where the percentages are of those energies' mean size. By rev-vdW-DF2's static energies this ending would take up more Si even at the film's Si-poor limit, so a lone fragment here binds to a face that would probably be partly covered. The solid TiSi2 of a cycle's reactions is the usual form, against which this one's static energy is -0.015 eV an atom in rev-vdW-DF2. The film is taken to be this form of the crystal, though it may grow in another, or be amorphous.", "method": "Plane-wave PAW DFT. rev-vdW-DF2 made the structures and vibrations, from starts that learned potentials proposed, and r²SCAN+rVV10, optB88-vdW and RPBE are single points on those structures. optB88-vdW is close kin to rev-vdW-DF2, so their agreement shows little, and RPBE has no dispersion, so it binds large fragments too weakly. A star marks what is adsorbed. Each fragment is alone in its cell on a clean face, where a film that grows is crowded and rough. Energies are electronic, with no zero-point energy unless they say so. The slab is Ti42Si84, with its lowest 70 atoms held, in a cell of 1.90 nm² by 27.5 Å, with a dipole correction. Its k-mesh is 2×2 shifted for structures and 2×2 shifted for energies, which are extrapolated from a Gaussian smearing of 0.2 eV. Each energy had a search for lower electronic states. rev-vdW-DF2's also tested for a magnet, and the other methods have spin only where it found one. Free molecules and solids were relaxed in rev-vdW-DF2 too, in cells and meshes of their own, and each method has one cutoff for them and the slab. Atoms count as bonded within 1.22 times the sum of their covalent radii plus 0.1 Å, and hollows of different stacking aren't told apart. Wavenumbers are with the slab held still, so by the reduced mass the stretch of a bond to one of its atoms is too low, by up to about half where that atom is much the lighter.", "search": "The learned potential PET-MAD relaxed 112 starts, which were made by docking it at random sites. It then tried 96 changes to the lowest. Another learned potential relaxed 144 more starts. DFT relaxed 3 of the proposed structures.", "known_errors": ["Against 9 binding energies of H, O and small molecules on Ru, Rh and Ir, derived from measurements, the mean absolute error was 0.33 eV (29% of the mean size) in rev-vdW-DF2, 0.49 (43%) in r²SCAN+rVV10, 0.33 (29%) in optB88-vdW and 0.29 (25%) in RPBE. In rev-vdW-DF2, all of them were too strong. RPBE's error is mostly that of NH₃ and two alkanes, which it binds too weakly or not at all. In rev-vdW-DF2, 7 differences between them of over 0.2 eV (0.61 on average) were 25% off, and 100% had the right sign. So rev-vdW-DF2 missed our pass mark (0.2 eV and 25%, with differences under 50% off and 85% right in sign). Trends between faces are barely tested. No measured case had a halogen, a precursor or a large ligand, or was on Mo or a compound.", "In all 26 whole reactions that were checked against tabulated enthalpies (of metal halides, carbonyls and RuO₄), all four methods put the way from the gaseous precursor to the film too far uphill, by a mean 1.6 to 1.9 eV a molecule (47% to 57% of the mean size). Their spread doesn't show this error, and how it's shared among the steps is unknown.", "A random 75 early fragments were searched again, about three times as hard and from another seed. In rev-vdW-DF2 that found a state over 0.1 eV lower (3% of a mean formation energy) in 6 of them, by at most 0.8 eV. The larger ones among them had had about 50 to 65 starts on PET-MAD, where later ones have 112."], "first_starts_that_became_something_else_on_PET-MAD": {"Ti([CH]1[CH][CH][C]([CH]2[CH][CH][CH][CH]2)[CH]1)*": 5, "Ti(cyclo[CCHCHCHCH])2* + H*": 3, "TiH(cyclo[CCHCHCHCH])2*": 1}, "formation_energy_eV": {"reaction": "Ti(solid) + 10 CH4(g) → Ti(cyclo[CCHCHCHCH])(Cp)* + 15.5 H2(g)", "rev-vdW-DF2": 8.07, "r²SCAN+rVV10": 9.27, "optB88-vdW": 8.01, "RPBE": 10.96, "range": "2.95 eV, 32% of their mean size (1.26 eV without RPBE)", "signs": "agree"}, "in_rev-vdW-DF2": {"bonded": "Ti to 2 Si and 1 Ti; C to 1 Si and 1 Ti", "bonds_to_the_slab_Å": {"Ti1–Si(s)": [2.62, 2.62], "Ti1–Ti(s)": [3.06], "C12–Si(s)": [1.96], "C12–Ti(s)": [2.38]}, "own_bonds_Å": {"Ti1–C2": 2.4, "Ti1–C4": 2.39, "C2–C4": 1.42, "Ti1–C6": 2.38, "C4–C6": 1.41, "Ti1–C8": 2.38, "C6–C8": 1.43, "Ti1–C10": 2.4, "C2–C10": 1.42, "C8–C10": 1.41, "Ti1–C12": 2.4, "Ti1–C13": 2.41, "C12–C13": 1.45, "Ti1–C15": 2.44, "C13–C15": 1.4, "Ti1–C17": 2.44, "C15–C17": 1.43, "Ti1–C19": 2.41, "C12–C19": 1.46, "C17–C19": 1.4}, "bader_charge_e": -0.15, "bader_charges_e": {"Ti1": 1.41, "C2": -0.16, "C4": -0.14, "C6": -0.13, "C8": -0.13, "C10": -0.14, "C12": -0.88, "C13": -0.14, "C15": -0.12, "C17": -0.12, "C19": -0.14}, "work_function_eV": {"clean": 4.95, "with_it": 4.07}, "d_band_centre_of_the_bonded_atoms_when_clean_eV": 1.02, "largest_move_of_a_slab_atom_Å": 0.15, "wavenumbers_cm-1": "48 78 84 88 117 173 180 212 234 244 277 295 324 357 362 577 580 596 600 783 798 802 808 820 823 826 832 838 881 893 894 918 990 999 1009 1041 1043 1046 1054 1119 1122 1158 1240 1274 1357 1358 1366 1391 1412 1425 1436 3100 3102 3103 3133 3136 3139 3150 3155 3167", "structure_Å": "Ti1 0.00 0.00 1.81; C2 -1.27 -1.99 2.22; H3 -1.71 -2.61 1.45; C4 -1.92 -0.92 2.89; H5 -2.94 -0.57 2.70; C6 -1.05 -0.46 3.91; H7 -1.27 0.32 4.63; C8 0.15 -1.23 3.85; H9 1.00 -1.15 4.52; C10 0.01 -2.18 2.81; H11 0.72 -2.96 2.54; C12 1.19 1.92 0.99; C13 0.12 2.41 1.86; H14 -0.71 3.03 1.53; C15 0.37 1.99 3.17; H16 -0.24 2.24 4.03; C17 1.59 1.25 3.18; H18 2.07 0.82 4.05; C19 2.09 1.20 1.87; H20 3.02 0.74 1.56; Ti(s) 0.55 0.89 -1.06; Si(s) 1.24 -1.51 0.06; Si(s) -1.91 0.44 0.07; Si(s) 1.90 3.07 -0.43"}, "run_times": ["a search for a fragment's poses with the learned potential PET-MAD (146 atoms): 1,811 s on 16 vCPUs (Intel Xeon).", "relaxations with a learned potential, and not DFT (146 atoms): 41 s on one shared H100.", "rev-vdW-DF2 relaxation of a slab, 4 runs (126 to 146 atoms): 64 to 586 s each on 16 vCPUs (AMD EPYC).", "rev-vdW-DF2 single point on a slab, with a search for lower electronic states, 3 runs (126 to 146 atoms): 142 to 620 s each on 16 vCPUs (AMD EPYC, Intel Xeon).", "r²SCAN+rVV10 single point on a slab, with a search for lower electronic states, 2 runs (126 to 146 atoms): 318 to 382 s each on 16 vCPUs (Intel Xeon).", "optB88-vdW single point on a slab, with a search for lower electronic states, 2 runs (126 to 146 atoms): 108 to 140 s each on 16 vCPUs (Intel Xeon).", "RPBE single point on a slab, with a search for lower electronic states, 2 runs (126 to 146 atoms): 38 s each on 16 vCPUs (AMD EPYC).", "rev-vdW-DF2 force constants of an adsorbate by finite differences in the DFT code, 4 runs (146 atoms): 971 to 1,504 s each on 16 vCPUs (AMD EPYC)."]}